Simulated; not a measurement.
{"formula": "As2Te3", "space_group": "R-3m", "property": "band gap", "method": {"name": "HSE06, without phonons or spin–orbit coupling, but for the values that name the coupling", "program": "dft"}, "notes": ["HSE06's band edges were sought on its k-mesh, at points where the ground state's bands lie at or near their edges, and where its own levels pointed to a narrower gap. So a place that symmetry doesn't fix is usually taken from those bands, and is only rough.", "The change that spin–orbit coupling makes to the gap is from HSE06 made self-consistent with it.", "In our tests on 16 gaps under 4 eV, HSE06 with the coupling was 0.2 eV narrower than measured on average, and it can be 1 eV narrower in an ionic crystal.", "Coordinates of k are in the reciprocal axes of the conventional cell.", "The remaining notes are on the crystal's structure and ground state.", "A real form can lie above another if it is made at high pressure or temperature. DFT can also misrank two forms, as r²SCAN puts rutile above anatase, and hcp Co above bcc.", "The ground state's two gaps alone don't show whether spin–orbit coupling has inverted the bands."], "values": {"band_gap_eV": 0.52, "gap_type": "indirect", "valence_top_at": "near k = (0, 0.13, 1.23)", "conduction_bottom_at": "near k = (0, 0.1, 1.18)", "least_direct_gap_eV": 0.56, "least_direct_gap_at": "near k = (0, 0.1, 1.19)", "band_gap_with_spin_orbit_eV": 0.4, "gap_type_with_spin_orbit": "indirect, but nearly direct", "least_direct_gap_with_spin_orbit_eV": 0.42}, "measured": ["Measured on As2Te3 (C2/m): band gap 1.0 eV (298 K).", "Measured on As2Te3 (monoclinic, C2/m): band gap 1.0 eV (0 K).", "Measured on As2Te3 (amorphous): optical gap 0.82 eV (298 K, Tauc extrapolation, quadratic law, optical absorption)."], "structure": {"cell": {"a": 4.048, "c": 29.963}, "sites": [["As", "6c", 0, 0, 0.3949], ["Te", "3a", 0, 0, 0], ["Te", "6c", 0, 0, 0.2188]], "relaxed_in": "r²SCAN+rVV10", "starting_structure": "a calculated one from the Materials Project"}, "ground_state": {"method": "r²SCAN+rVV10", "program": "dft", "energy_above_hull_meV_per_atom": 17, "band_gap_eV": 0.3, "band_gap_with_spin_orbit_eV": 0.21, "magnetic_order": "none"}, "notes_on_the_results": {"notes": ["At their nearest, the two edges' k-points lie 0.06 Å⁻¹ apart.", "The remaining notes are on the crystal's structure and ground state.", "The crystal lies 17 meV per atom above another structure of this formula, a measured one (COD 9017478) in space group C2/m, whose strongest bonds, judged by their lengths, form chains."], "on_the_method": {"known_error": "In our tests on 27 semiconductors to which it gave under 1 eV, HSE06 missed the measured gap by 0.2 eV on average."}}, "run_times": {"this_property": ["HSE06 single point with band energies, 3 runs (5 atoms, 121 k-points): from 1.7 min (bands at 7 k-points) to 2.1 min (bands at 12 k-points) on 16 vCPUs, summing to 5.7 min.", "HSE06+SOC single point with band energies, 4 runs (5 atoms, 121 k-points): from 4.2 min (bands at 2 k-points) to 13 min (bands at 12 k-points) on 16 vCPUs, summing to 40 min.", "Together these used 12 vCPU-hours."]}}